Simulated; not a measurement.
{"formula": "Ca4Al6O13", "space_group": "I-43m", "property": "core-level shift in X-ray photoemission", "of": {"line": "O 1s", "reference": "IrO₂, in space group 136"}, "method": {"name": "r²SCAN without spin–orbit coupling, with a core electron taken out of one atom in a supercell of 46 atoms, and the valence electrons relaxed (ΔSCF). Our own script subtracts the reference crystal's result", "program": "VASP 6.6.1, with our DFT code and pydefect 0.10.1 for a charged supercell's images", "known_error": "In our tests on 16 lines of oxides with a gap, 11 shifts were 0.4 to 1.5 eV above the measured ones, by 1.1 on average, and the others, which were Ti's and those of the narrow-gap Bi₂O₂Se, were up to 0.8 below them."}, "notes": ["The hole leaves the supercell charged. The screening part includes a correction of +0.89 eV for its periodic images, with the electrons' permittivity of 2.6 that our DFT code gives in r²SCAN.", "Counted from the valence band's top, as the known error's measurements of such crystals are too, a shift tells as much of that top as of the atom's charge. Counted from the Fermi level, as most spectra are, the line would lie higher by up to that top's real distance from the conduction band. The top is r²SCAN's, whose error differs between kinds of state, so a small shift between two crystals with unlike tops may be the functional's.", "The sites of O are numbered as the structure lists them, and a value without a site is the mean over its atoms.", "A positive shift is a higher binding energy than the reference's. The initial-state part is from the level's depth in the ground state, and the screening part is positive where the hole is screened less well than in the reference. Satellites, vibrations and surfaces are left out.", "The level's depth is from the crystal's own cell, and the screening part from two runs of the supercell with the same settings, with the hole and without. There the hole's atom is a species of its own, and the others may have softer PAW files.", "The reference was calculated at its measured structure.", "The remaining notes are on the crystal's structure and ground state.", "The gap in r²SCAN is typically 20 to 30% too narrow, by our tests."], "caution": "The crystal's structure or ground state is in some doubt; see the notes after the results.", "structure": {"cell": {"a": 8.794}, "sites": [["Ca", "8c", 0.1538, 0.1538, 0.1538], ["Al", "12d", 0.25, 0.5, 0], ["O", "2a", 0, 0, 0], ["O", "24g", 0.1396, 0.1396, 0.41]], "relaxed_in": "r²SCAN", "starting_structure": "a calculated one from the Materials Project"}, "values": {"binding_energy_from_the_valence_band_top_eV": 528.14, "binding_energy_shift_eV": -1.86, "initial_state_part_eV": -4.56, "screening_part_eV": 2.7, "binding_energy_from_the_valence_band_top_by_site_eV": {"O1": 526.89, "O2": 528.25}, "binding_energy_shift_by_site_eV": {"O1": -3.11, "O2": -1.75}, "initial_state_part_by_site_eV": {"O1": -4.99, "O2": -4.52}, "screening_part_by_site_eV": {"O1": 1.88, "O2": 2.77}, "counted_from": "the valence band's top", "reference_counted_from": "the Fermi level"}, "ground_state": {"method": "r²SCAN", "program": "our DFT code", "energy_above_hull_meV_per_atom": 38, "magnetic_order": "none"}, "notes_on_the_results": {"notes": ["The remaining notes are on the crystal's structure and ground state.", "Learned potentials relaxed some other structures of this formula and put them higher, and DFT didn't calculate them, so one may still be lower."]}, "run_times": {"this_property": ["Our DFT code, r²SCAN DFPT permittivity and Born charges with their ground state (23 atoms, 3×3×3 k-mesh): 48 s on 16 vCPUs (Intel Xeon).", "pydefect, image-charge correction: 2 s on 4 vCPUs (AMD EPYC).", "Its runs, timed or not, include those on its reference."]}}